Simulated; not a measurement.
{"title": "Selective deposition: the packing of a layer of aniline on aminated monoclinic HfO₂(001), with 3.8 bridging NH₂ and 3.8 bridging OH per nm²", "series": [{"series": "Selective deposition: a layer of aniline on each surface", "what_changes": "the surface"}, {"series": "Selective deposition: a layer of each inhibitor on aminated monoclinic HfO₂(001), with 3.8 bridging NH₂ and 3.8 bridging OH per nm²", "what_changes": "the inhibitor"}], "layer": "a layer of C₆H₆N from aniline, held by N–Hf bonds, in place of some of the face's NH₂", "equation": "aniline + NH₂* → C₆H₆N* + NH₃", "notation": "A star marks what is bound to the surface.", "method": {"slab": "The slab was cut from the bulk crystal, with 4 trilayers, of which the lowest is held. NH₃ was split on it, at places that were sought with the learned potential PET-MAD and ranked in r²SCAN+rVV10. Its back has the same ending, which is held too. For this record DFT relaxed all but the 40 held atoms of the slab's 128 (Hf₃₂N₈H₂₄O₆₄), in a periodic cell of 10.18 by 10.37 Å at 90° (1.06 nm²) that is 32.5 Å high.", "dft": "Plane-wave PAW DFT, with a cutoff of 540 eV (around which the plane waves fade out), the Γ point alone, Gaussian smearing of 0.01 eV and a dipole correction. Each gas is one molecule in a box, at the same cutoff. Structures were converged on r²SCAN+rVV10's own forces, nearly always to 0.04 eV/Å, and to 0.1 unless a doubt says otherwise, by our optimiser, in which a learned potential only chooses the next point. Each energy is then a single point with a search for lower electronic states, magnetic ones included. The values in HSE06-D3(BJ), optB88-vdW, rev-vdW-DF2 and ωB97M-V are such single points on r²SCAN+rVV10's structures, and not those methods' own minima or saddles.", "form": "Its form is the product of a first reaction on the clean face: condensation of its N–H with the face's N–H group.", "search": "Molecules were added one at a time, from 333 starts in all, which the potential PET-MAD (PET-MAD-S 1.6, learned from r²SCAN without spin), with D3(BJ) added, relaxed and ranked. In that search each took the lowest site that was left, and the earlier ones kept theirs, though DFT may have preferred other sites at each coverage. The best were also annealed from 450 K with a second learned potential. At each listed coverage DFT took a few steps from the best few of each search, and relaxed the lowest. A lower packing may exist."}, "known_errors": ["This method's transition states missed our check against measurements: r²SCAN+rVV10 put 18 of 19, mostly of small molecules on silicon and metals, lower against the gas than experiments do, and was off by 0.38 eV on average (76% of their mean size, or 3.7 decades in a rate at 250 °C), and rev-vdW-DF2 by 0.30 eV (59%). A second check judged r²SCAN+rVV10's mean errors by pass marks that we fixed beforehand. Its measurements are mostly of small molecules, and its desorptions mostly of weakly bound ones, near 200 K. The 55 free-energy barriers to desorption from metals were 22% off, mostly too high, which passes, but is no better than guessing one value for all (rev-vdW-DF2 was 30% off, mostly too low, and misses). Without Au and Ag r²SCAN+rVV10's error is 32%, which would miss. The 31 on bare oxides and graphite were 18% off, which passes (rev-vdW-DF2 was 29% off, and misses). The 20 prefactors of desorption were 1.5 decades off, mostly too high, which only just passes, but is no better than guessing one value for all. The 16 free-energy barriers to a first reaction on metals were 26% off, mostly too low, which misses (rev-vdW-DF2 was 26% off, mostly too low, and misses). The 14 free-energy barriers to a layer's decomposition on metals were 51% off, mostly too high, which misses, and is no better than guessing one value for all (rev-vdW-DF2 was 50% off, and misses). The worst was four times too high, in a perfect layer that left its fragments no free site, and 3 more layers gave no value. The 10 chances that a precursor reacts at a collision were 4.2 decades off, too high in 8, which misses, and is no better than guessing one value for all (rev-vdW-DF2 was 4.0 decades off, too high in 8, and misses). About half of those references are our estimates from the dose that saturates a face, whereas the calculation is for its best site. The 12 chances that H₂ or CH₄ reacts at a collision with a metal were 1.6 decades off, too high in 12, which passes (rev-vdW-DF2 was 1.0 decades off, too high in 10, and passes). The 43 full layers' densities were 27% off, which misses. On metals the outcome was right for 42 of 43 molecules that react on heating, and 18 of 27 that leave whole, which misses. Another 5 of its slowest cases hadn't ended. No rate was checked for a precursor of Mo, Ru or Hf, on a native oxide, or for any precursor on a layer.", "Of 30 random early layers that were searched again, twice as hard and from another seed, 28 (nine on conductors) were compared in r²SCAN+rVV10, as the other two had since been given another form. The full layer's count changed in 10 (36%), by one molecule in seven and by two in three, so its density is rough. At the same coverage the mean energy of adding moved by 0.05 eV on average (4% of its mean size), either way. The first molecule's moved by over 0.1 eV in five, and by 0.69 eV (32%) at most.", "Every molecule takes one form, that of the first on the clean face, and counts only if it lies about as close to the face as that. Later reactions, such as further bonds to the face or cross-links, are left out, as are the barriers to adding each molecule. The cell holds a whole number of molecules, so the density comes in steps of 0.95 per nm². A real layer has disorder and gaps that so small a cell can't show.", "Energies are electronic ones, extrapolated to no smearing, with no zero-point, thermal or entropy terms and no spin–orbit coupling. They hold for this slab and coverage, and the slab's size wasn't varied for this case.", "These are calculated steps on ideal slabs, and no forecast of whether or where a film grows, even where the methods agree. A rule that we built on such steps called 22 of 50 published cases of selective deposition rightly (44%), where always saying “no selectivity” gets 25.", "The nitrided HfO₂ slab isn't in its lowest form. The values here count from the slab as it was prepared, unless they say otherwise. We didn't test whether a state has taken a lower form."], "coverages": {"about": "An energy of adding is the equation's, for each molecule that was added since the row before, and is negative where that is favourable. Heights are those of each molecule's top atom above the clean face's four highest heavy atoms. The hidden share and the widest opening (a circle's diameter) are of the molecules' van der Waals spheres, seen from straight above. The spacing is the mean distance to the nearest molecule's foot. Charges are Bader's, for each molecule's largest fragment. All but the energies are r²SCAN+rVV10's.", "in_order": [{"molecules": 0, "per_nm2": 0.0, "protons_on_the_face": {"N–H": 8, "O–H": 4}, "dipole_e_Å": 0.0, "levels_from_the_vacuum_eV": {"highest_filled": -6.01, "lowest_empty": -1.75}}, {"molecules": 1, "per_nm2": 0.9, "energy_of_adding_eV": {"r²SCAN+rVV10": -0.04, "rev-vdW-DF2": 0.01, "optB88-vdW": -0.08, "HSE06-D3(BJ)": -0.16, "ωB97M-V": -0.08}, "bonds_to_the_face": {"N–Hf": {"for_each_molecule": 2.0, "mean_Å": 2.28}}, "hydrogen_bonds": {"its N–H to the face's O": {"for_each_molecule": 1.0, "mean_Å": 2.29}}, "heights_Å": [5.2], "spacing_Å": 10.2, "hidden_share": 0.21, "widest_opening_Å": 8.0, "charge_e": -0.64, "protons_on_the_face": {"N–H": 6, "O–H": 4}, "dipole_e_Å": -0.25, "levels_from_the_vacuum_eV": {"highest_filled": -5.32, "lowest_empty": -2.16}}, {"molecules": 2, "per_nm2": 1.9, "bonds_to_the_face": {"N–Hf": {"for_each_molecule": 2.0, "mean_Å": 2.28}}, "heights_Å": [5.2, 5.2], "spacing_Å": 5.2, "hidden_share": 0.42, "widest_opening_Å": 5.3, "charge_e": -0.63, "protons_on_the_face": {"N–H": 4, "O–H": 4}, "dipole_e_Å": -0.38, "levels_from_the_vacuum_eV": {"highest_filled": -5.35, "lowest_empty": -2.38}}, {"molecules": 3, "per_nm2": 2.8, "bonds_to_the_face": {"N–Hf": {"for_each_molecule": 2.0, "mean_Å": 2.28}}, "heights_Å": [5.2, 5.2, 5.2], "spacing_Å": 5.1, "hidden_share": 0.65, "widest_opening_Å": 4.8, "charge_e": -0.62, "protons_on_the_face": {"N–H": 2, "O–H": 4}, "dipole_e_Å": -0.45, "levels_from_the_vacuum_eV": {"highest_filled": -5.38, "lowest_empty": -2.5}}, {"molecules": 4, "per_nm2": 3.8, "is": "the full layer", "bonds_to_the_face": {"N–Hf": {"for_each_molecule": 2.0, "mean_Å": 2.28}}, "heights_Å": [5.1, 5.1, 5.1, 5.1], "spacing_Å": 5.1, "hidden_share": 0.88, "widest_opening_Å": 0.9, "charge_e": -0.62, "protons_on_the_face": {"O–H": 4}, "dipole_e_Å": -0.5, "levels_from_the_vacuum_eV": {"highest_filled": -5.36, "lowest_empty": -2.59}}]}, "full_layer": {"criterion": "By our own criterion the layer is full once further molecules would each gain over 0.5 eV less than the first, on average. That is the least limit that we use.", "molecules": 4, "per_nm2": 3.8, "beyond": "The search saw no open site left of the sort that this form needs.", "count_by_each_method_among_the_listed_coverages": {"r²SCAN+rVV10": 4, "rev-vdW-DF2": 4, "optB88-vdW": 4, "HSE06-D3(BJ)": 4, "ωB97M-V": 4}}, "values": [{"quantity": "the energy of adding the first molecule", "eV": {"r²SCAN+rVV10": -0.04, "rev-vdW-DF2": 0.01, "optB88-vdW": -0.08, "HSE06-D3(BJ)": -0.16, "ωB97M-V": -0.08}, "agreement": "The slab's 5 methods with dispersion lie on both sides of zero, and span 0.17 eV, or 425% of r²SCAN+rVV10's value."}, {"quantity": "the mean energy of adding a molecule, up to the full layer", "eV": {"r²SCAN+rVV10": -0.12, "rev-vdW-DF2": -0.08, "optB88-vdW": -0.23, "HSE06-D3(BJ)": -0.26, "ωB97M-V": -0.21}, "agreement": "The slab's 5 methods with dispersion agree on the sign, and span 0.18 eV, or 150% of r²SCAN+rVV10's value."}], "structure": {"about": "The full layer as r²SCAN+rVV10 relaxed it, in Å, without the hydrogens on carbon. The vacuum lies along +z.", "cell_in_the_plane": [[10.18, 0.0], [0.0, 10.37]], "molecules": ["N 3.08 3.77 17.55; C 2.77 3.69 18.93; C 1.77 4.47 19.54; C 1.47 4.30 20.88; C 2.15 3.37 21.66; C 3.16 2.61 21.08; C 3.46 2.77 19.73; H 3.85 3.12 17.42", "N 3.08 8.97 17.57; C 2.73 8.89 18.95; C 1.85 9.79 19.55; C 1.50 9.65 20.89; C 2.03 8.62 21.66; C 2.93 7.73 21.07; C 3.27 7.87 19.73; H 3.84 8.30 17.46", "N 8.17 8.96 17.55; C 7.86 8.87 18.93; C 6.87 9.65 19.54; C 6.58 9.48 20.89; C 7.26 8.55 21.66; C 8.26 7.79 21.07; C 8.56 7.94 19.73; H 8.94 8.31 17.42", "N 8.17 3.79 17.58; C 7.81 3.71 18.95; C 6.93 4.62 19.55; C 6.58 4.48 20.89; C 7.10 3.45 21.66; C 7.99 2.55 21.08; C 8.34 2.69 19.74; H 8.93 3.11 17.47"], "atoms_of_the_face_that_they_are_bonded_to": "Hf 6.77 2.76 15.98; Hf 6.77 7.95 15.97; Hf 1.68 2.76 15.97; Hf 1.68 7.95 15.98; Hf 8.84 0.23 16.23; Hf 3.75 0.23 16.24; Hf 3.75 5.41 16.23; Hf 8.84 5.41 16.24"}, "run_times": ["search for a layer's packing with the learned potential PET-MAD and D3(BJ), 5 runs (141 to 193 atoms): 5 to 650 s each on 32 vCPUs (AMD EPYC, Intel Xeon).", "r²SCAN+rVV10 relaxation, with the learned potential PET-MAD choosing the steps, 3 runs (128 to 158 atoms): 32 to 66 s each on 16 vCPUs (AMD EPYC, Intel Xeon).", "r²SCAN+rVV10 single point, with a search for lower electronic states, 7 runs (128 to 168 atoms): 87 to 719 s each on 16 vCPUs (AMD EPYC, Intel Xeon).", "anneals by molecular dynamics, and relaxations with a learned potential, and not DFT, 4 runs (138 to 168 atoms): 134 to 177 s each on one shared H100.", "r²SCAN+rVV10 start of a relaxation, with the learned potential PET-MAD choosing the steps, 20 runs (138 to 168 atoms): 61 to 387 s each on 16 vCPUs (AMD EPYC, Intel Xeon).", "r²SCAN+rVV10 relaxation of a molecule in the DFT code, with the learned potential PET-MAD choosing the steps, 2 runs (4 to 14 atoms): 20 to 26 s each on 8 vCPUs (AMD EPYC).", "r²SCAN+rVV10 single point of a molecule in the DFT code, with a search for lower electronic states, 2 runs (4 to 14 atoms): 26 to 36 s each on 8 vCPUs (AMD EPYC).", "search for a layer's weakest molecule with the learned potential PET-MAD and D3(BJ) (180 atoms): 56 s on 16 vCPUs (AMD EPYC).", "rev-vdW-DF2 single point, with a search for lower electronic states, 6 runs (128 to 168 atoms): 66 to 142 s each on 16 vCPUs (AMD EPYC, Intel Xeon).", "optB88-vdW single point, with a search for lower electronic states, 6 runs (128 to 168 atoms): 50 to 863 s each on 16 vCPUs (AMD EPYC, Intel Xeon).", "HSE06-D3(BJ) single point, with a search for lower electronic states, 6 runs (128 to 168 atoms): 489 to 1,702 s each on 16 vCPUs (AMD EPYC, Intel Xeon).", "ωB97M-V single point, with a search for lower electronic states, 6 runs (128 to 168 atoms): 1,290 to 2,785 s each on 16 vCPUs (AMD EPYC, Intel Xeon).", "rev-vdW-DF2 single point of a molecule in the DFT code, with a search for lower electronic states, 2 runs (4 to 14 atoms): 19 to 20 s each on 8 vCPUs (AMD EPYC).", "optB88-vdW single point of a molecule in the DFT code, with a search for lower electronic states, 2 runs (4 to 14 atoms): 10 to 20 s each on 8 vCPUs (AMD EPYC).", "HSE06-D3(BJ) single point of a molecule in the DFT code, with a search for lower electronic states, 2 runs (4 to 14 atoms): 11 to 27 s each on 8 vCPUs (AMD EPYC).", "ωB97M-V single point of a molecule in the DFT code, with a search for lower electronic states, 2 runs (4 to 14 atoms): 30 to 63 s each on 8 vCPUs (AMD EPYC)."]}